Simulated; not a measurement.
{"formula": "C10H8CoN2S2", "space_group": "C2/c", "property": "effective masses", "method": {"name": "r²SCAN+rVV10 without spin–orbit coupling or phonons, as the bare bands' conductivity masses, averaged over each edge's carriers at 300 K", "program": "The DFT code and BoltzTraP2 26.3.1", "known_error": "We have no test on magnets or on bands as narrow as its electrons' and holes', whose masses depend strongly on the functional, and whose real carriers often hop as small polarons."}, "notes": ["The layers lie in the ab plane.", "A carrier's mass is the harmonic mean over directions.", "The distance to the next band is the least at one k-point, among the states within 0.1 eV of the edge.", "The moments are held in their order, which a real crystal may have lost at 300 K. Another order, even of nearly the same energy, can halve or double a heavy mass.", "Values are capped at 50 mₑ. A heavier mass is only rough, and the interpolation's noise can make it far too light.", "The remaining notes are on the crystal's structure and ground state.", "Without a U, the gap in r²SCAN+rVV10 of a compound with moments on an open d shell can be several times too narrow.", "r²SCAN+rVV10 can choose the wrong magnetic order, or give one to a crystal that really has none."], "caution": "Some of these results are doubtful; see the notes after them.", "values": {"electron_mass_mₑ": 41, "electron_masses_by_direction_mₑ": {"at 16° from [10−1]": 32, "at 20° from [101]": 45, "along b": 48}, "electron_mass_within_layers_mₑ": 40, "electron_density_of_states_mass_mₑ": 16, "effective_density_of_conduction_states_at_300_K_per_cm3": 1.6e+21, "distance_to_the_next_conduction_band_of_its_spin_eV": 0.0, "hole_mass_mₑ": 11, "hole_masses_by_direction_mₑ": {"along b": 5.4, "at 16° from a": 14, "at 16° from the normal to the ab plane": "over 50"}, "hole_mass_within_layers_mₑ": 8.0, "hole_density_of_states_mass_mₑ": 7.5, "effective_density_of_valence_states_at_300_K_per_cm3": 5.2e+20, "distance_to_the_next_valence_band_of_its_spin_eV": 0.0}, "structure": {"cell": {"a": 10.443, "b": 10.743, "c": 9.808, "beta": 99.33}, "sites": [["N", "8f", 0.1449, -0.0103, 0.3195], ["H", "8f", 0.0927, 0.4703, 0.4362], ["H", "8f", 0.078, 0.1116, 0.1603], ["H", "8f", 0.2472, 0.2365, 0.7812], ["H", "8f", 0.228, 0.1149, 0.9884], ["Co", "4e", 0, 0.872, 0.25], ["C", "8f", 0.1499, 0.3406, 0.6048], ["C", "8f", 0.1629, 0.4484, 0.527], ["C", "8f", 0.1539, 0.0954, 0.2479], ["C", "8f", 0.2476, 0.3196, 0.7188], ["C", "8f", 0.2361, -0.0295, 0.4314], ["S", "8f", -0.0193, 0.2408, 0.9388]], "relaxed_in": "r²SCAN+rVV10", "starting_structure": "a measured one from the Crystallography Open Database"}, "ground_state": {"method": "r²SCAN+rVV10", "program": "dft", "energy_above_hull_meV_per_atom": 228, "magnetic_order": "antiferromagnetic"}, "notes_on_the_results": {"notes": ["Holes: 5.42 mₑ along b, 14.4 at 16° from a and 80 at 16° from the normal to the ab plane, with a harmonic mean of 11.3. Within the layers the mass runs from 5.42 mₑ along b to 15.4 along a, with a harmonic mean of 8.01. Their density-of-states mass, with all bands and valleys, is 7.55 mₑ. At the edge's own wavevector, the next band of its spin lies 0.04 eV lower. Among the states within 0.1 eV of the edge, that vertical distance falls to zero.", "The gap of these bands, 1.60 eV, is well under HSE06's, 3.21, but HSE06 can overstate the gaps of such compounds, so either may be the nearer.", "The magnetic cell is twice as large as the crystal's primitive cell. That folds the bands, so the next band can be the same one, brought from another wavevector.", "The remaining notes are on the crystal's structure and ground state.", "The crystal's relaxation moved far from the starting structure.", "Its volume ends 10% smaller and its cell's c ends 15% shorter than in the measured structure from which it began. The calculation leaves out thermal and zero-point expansion."]}, "run_times": {"this_property": ["r²SCAN+rVV10 single point with band energies, 5 runs (92 atoms, 36 k-points, spin-polarised): from 58 s (bands at 1 k-point) to 5.5 min (bands at 320 k-points) on 16 vCPUs (AMD EPYC), summing to 17 min.", "BoltzTraP2, band interpolation and Boltzmann transport (92 atoms, 20 bands, 108 irreducible k-points): 3 s on 4 vCPUs (AMD EPYC).", "Together these used 4.6 vCPU-hours."]}}